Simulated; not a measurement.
{"formula": "TlPt3O4", "space_group": "Fm-3m", "property": "Bader charges", "method": {"name": "r²SCAN, with Bader's analysis of the density", "program": "our DFT code", "known_error": "In our tests on over 100 crystals, our DFT code's and VASP's mean charges of an element differed by 0.01 e in the median, and by about 0.3 e at most, in perchlorates, where our DFT code's match a calculation with all the electrons."}, "notes": ["Sites are numbered by element in the order of the structure's list, and are given only where an element's atoms differ by 0.05 e or more.", "A Bader charge is not an oxidation state: in a salt it's usually smaller, and in an alloy it also counts how the atoms share the space.", "Our own script averages the atoms' charges, and gives any maximum of the density on a bond between two like atoms of a non-metal or metalloid to those atoms.", "The values leave out spin–orbit coupling.", "The remaining notes are on the crystal's structure and ground state.", "In our tests on compounds of Rh, Ir, Pd, Pt or Au with oxygen or a halogen, the gap in r²SCAN was typically 30 to 50% narrower than HSE06's, which may itself be too wide.", "With spin–orbit coupling a gap in r²SCAN is usually too narrow, so it needn't be nearer the real one than the gap without."], "values": {"mean_charges_e": {"Tl": 1.02, "Pt": 0.91, "O": -0.93}, "charges_of_unlike_sites_e": {"Tl1": 1.49, "Tl2": 0.55}, "mean_basin_volumes_Å3": {"Tl": 20.8, "Pt": 18.2, "O": 9.5}}, "structure": {"cell": {"a": 9.686}, "sites": [["Tl", "4a", 0, 0, 0], ["Tl", "4b", 0.5, 0.5, 0.5], ["Pt", "24d", 0, 0.25, 0.25], ["O", "32f", 0.1426, 0.1426, 0.1426]], "relaxed_in": "r²SCAN", "starting_structure": "a calculated one from the Materials Project"}, "ground_state": {"method": "r²SCAN", "program": "our DFT code", "energy_above_hull_meV_per_atom": 0, "magnetic_order": "none"}, "run_times": {"this_property": ["Our DFT code, r²SCAN single point with Bader charges (16 atoms, 6×6×6 k-mesh): 23 s on 4 vCPUs (Intel Xeon)."]}}